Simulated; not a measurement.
{"formula": "C2H5Cl", "space_group": "P2_1/c", "property": "band gap under pressure", "method": {"name": "r²SCAN+rVV10, from cells of slightly less and more volume with the shape and atoms relaxed, at 0 K", "program": "dft", "known_error": "In our tests of r²SCAN on nine mostly stiff crystals without moments, the gap's dE/d ln V was on average 1.0 eV from the measured one and its dE/dP 7 meV per GPa, though a soft crystal's error per GPa can be many times that."}, "notes": ["Its molecules, chains or layers are only weakly bound to one another, so the modulus, and any slope per GPa, is rough.", "The remaining notes are on the crystal's structure and ground state.", "In a crystal of molecules, the gap in r²SCAN+rVV10 was typically 35 to 45% narrower than by G₀W₀ in our tests."], "caution": "Some of these results are doubtful; see the notes after them.", "values": {"gap_slope_with_pressure_meV_per_GPa": -112, "gap_slope_with_log_volume_eV": 1.01, "least_direct_gap_slope_with_log_volume_eV": 0.84, "hydrostatic_bulk_modulus_GPa": 9.0}, "structure": {"cell": {"a": 5.221, "b": 9.58, "c": 7.629, "beta": 123.09}, "sites": [["C", "4e", 0.0109, 0.2447, 0.1648], ["C", "4e", 0.2017, 0.1323, 0.7912], ["H", "4e", 0.0638, 0.0473, 0.7915], ["H", "4e", 0.1017, 0.7019, 0.2613], ["H", "4e", 0.1646, 0.7241, 0.9943], ["H", "4e", 0.152, 0.1629, 0.1598], ["H", "4e", 0.3777, 0.1604, 0.9513], ["Cl", "4e", 0.4059, 0.059, 0.6814]], "relaxed_in": "r²SCAN+rVV10", "starting_structure": "a measured one from the Crystallography Open Database"}, "ground_state": {"method": "r²SCAN+rVV10", "program": "dft", "energy_above_hull_meV_per_atom": 45, "band_gap_eV": 6.01, "magnetic_order": "none"}, "notes_on_the_results": {"notes": ["With 2% less and more volume (steps of 0.02 in ln V), and the shape and atoms relaxed, the pressure changes by +0.19 and −0.17 GPa, which is a bulk modulus of 9.0 GPa. Each 1% of volume changes a by 0.33%, b by 0.28% and c by 0.40%, and the angles too.", "The r²SCAN+rVV10 gap changes by −20 meV when squeezed and by +20 meV when stretched, so dE/d ln V is 1.01 eV and dE/dP is −112.2 meV per GPa.", "The least direct gap changes by −17 meV when squeezed and by +17 meV when stretched, so its dE/d ln V is 0.84 eV and its dE/dP is −94.0 meV per GPa.", "A slope of under 1 eV in the volume is within the method's error, so even its sign is unsure.", "The remaining notes are on the crystal's structure and ground state.", "Its volume ends 10% smaller than in the measured structure from which it began. The calculation leaves out thermal and zero-point expansion."]}, "run_times": {"this_property": ["r²SCAN+rVV10 relaxation in a fixed cell, 9 runs (32 atoms, 126 k-points): from 10 s (1 step) to 37 s (6 steps) on 16 vCPUs (Intel Xeon), summing to 3.5 min.", "r²SCAN+rVV10 single point with band energies, 3 runs (32 atoms, 36 k-points, bands at 51 k-points): 9 to 11 s each on 16 vCPUs (Intel Xeon), summing to 31 s.", "Together these used 64 vCPU-minutes."]}}